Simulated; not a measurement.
{"formula": "Y5RuPd2", "space_group": "Pbam", "property": "electric field gradients and quadrupole couplings", "method": {"name": "r²SCAN", "program": "our DFT code", "known_error": "In our tests on 74 crystals, 83 quadrupole couplings of various elements lay typically 10% from the measured ones, and within 25% four times in five, though small ones can be far off."}, "notes": ["The gradients are for atoms at rest. Vzz is the tensor's principal value of largest size. A coupling is the size of eQVzz/h, for the isotope's tabulated quadrupole moment Q (Stone, IAEA, INDC(NDS)-0833, 2021). A site's number counts its element's sites in the structure's order.", "The gradient at Pd is what is left of large parts that cancel. In our repeats of gradients over 0.3 × 10²¹ V/m² that passed our other checks, our DFT code's and VASP's sizes differed by over a quarter at 3 of 36 sites of Pd and 12 of 55 of Pt."], "caution": "Some of these results are doubtful; see the notes after them.", "structure": {"cell": {"a": 7.814, "b": 11.911, "c": 4.251}, "sites": [["Y", "2a", 0, 0, 0], ["Y", "4g", 0.1602, 0.301, 0], ["Y", "4h", 0.1778, 0.586, 0.5], ["Ru", "2c", 0, 0.5, 0], ["Pd", "4h", 0.0489, 0.8307, 0.5]], "relaxed_in": "r²SCAN", "starting_structure": "a calculated one from the Alexandria database"}, "values": {"sites": {"Y1": {"Vzz_1e21_V_per_m2": 5.7, "asymmetry": 0.13}, "Y2": {"Vzz_1e21_V_per_m2": -2.8, "asymmetry": 0.57}, "Y3": {"Vzz_1e21_V_per_m2": -3.38, "asymmetry": 0.92}, "Ru": {"Vzz_1e21_V_per_m2": -11.5, "asymmetry": 0.02, "isotope": "101Ru", "quadrupole_coupling_size_MHz": 128, "highest_NQR_line_MHz": 38.5}, "Pd": {"Vzz_1e21_V_per_m2": -2.86, "asymmetry": 0.33, "Vzz_axis": "at 67° to its shortest bond (to Y)", "isotope": "105Pd", "quadrupole_coupling_size_MHz": 45.6, "highest_NQR_line_MHz": 13.4}}}, "ground_state": {"method": "r²SCAN", "program": "our DFT code", "energy_above_hull_meV_per_atom": 29, "magnetic_order": "none"}, "notes_on_the_results": {"notes": ["By Löwdin's projections, Pd's d orbitals hold 9.35 electrons, and dxy + dx²−y² − (dxz + dyz)/2 − dz² is −0.02, with z along the axis of Vzz. These counts move charge from anions to cations, so they compare only between sites with like neighbours, and to about 0.03 electron. A positive imbalance makes Vzz more positive, but uneven p orbitals, which aren't counted, often outweigh it.", "At Y1, Y2, Y3 and Ru, a coarser mesh of k-points may change the gradient by up to a quarter, or by 0.04 × 10²¹ V/m² where it is small.", "Where the asymmetry is near 1, Vzz's sign and axis say little."]}, "run_times": {"this_property": ["Our DFT code, r²SCAN single point with electric field gradients, 2 runs (16 atoms): 13 s (480 k-points) and 15 s (240 k-points) on 16 vCPUs (AMD EPYC).", "Our DFT code, r²SCAN single point (16 atoms, 240 k-points): 30 s on 16 vCPUs (Intel Xeon).", "Together these used 15 vCPU-minutes."]}}